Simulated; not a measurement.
{"material": "amorphous Mo₇₇Cu₂₃", "nominal_atomic_percent": {"Cu": 23.0, "Mo": 77.0}, "how_its_cells_were_made": "The learned potential PET-MAD-S 1.6 cooled 6 melts of about 100 atoms (starting temperature 1800 to 2100 K) at 14 to 51 K/ps, with its pressure corrected to DFT's, to 45% of their starting temperature, and then to 300 K in a few ps. VASP, in r²SCAN at one k-point, without spin, then relaxed each glass's atoms and volume at 0 K. So fast a quench leaves more disorder than a real glass has, and the composition may really crystallise or unmix.", "cell": "Number 4 of 6. One cell's values scatter about the glass's.", "atoms_in_the_cell": {"Cu": 24, "Mo": 79}, "structure": {"method": "A learned potential's quench, relaxed in r²SCAN by VASP.", "cubic_cell_side_angstrom": 11.582, "positions_angstrom": {"Cu": [[3.96, 2.82, 0.88], [10.43, 0.98, 3.31], [0.25, 5.72, 8.33], [8.21, 5.34, 11.16], [9.87, 9.17, 5.68], [0.82, 4.55, 10.35], [4.41, 4.97, 5.77], [11.15, 7.44, 4.58], [1.1, 0.55, 3.96], [3.12, 4.5, 10.9], [7.89, 8.64, 0.75], [2.53, 1.62, 2.46], [7.5, 10.91, 8.87], [5.93, 1.53, 0.2], [8.77, 0.72, 10.97], [8.57, 7.43, 10.12], [10.21, 5.48, 9.98], [2.79, 6.65, 6.25], [1.71, 4.64, 6.83], [0.43, 2.86, 2.73], [8.19, 10.99, 6.59], [6.99, 10.96, 0.04], [8.94, 10.93, 4.13], [11.02, 5.52, 5.99]], "Mo": [[4.91, 9.57, 0.69], [5.17, 11.54, 9.74], [4.61, 9.61, 3.88], [8.38, 4.01, 8.68], [8.15, 3.04, 0.32], [3.04, 9.23, 6.58], [10.56, 2.69, 10.12], [3.58, 0.22, 0.4], [6.21, 7.65, 2.77], [1.83, 2.91, 8.72], [10.73, 4.44, 0.88], [9.2, 8.42, 2.99], [10.36, 1.84, 0.96], [5.82, 4.13, 10.78], [11.48, 9.85, 3.55], [4.2, 2.34, 9.6], [3.72, 9.51, 9.4], [11.3, 9.17, 0.98], [4.95, 0.67, 2.58], [0.41, 0.76, 8.05], [8.33, 2.05, 6.39], [5.34, 7.59, 5.3], [6.24, 3.24, 2.11], [10.51, 0.51, 5.89], [4.79, 5.26, 1.5], [6.38, 5.17, 4.01], [8.54, 6.89, 4.99], [10.15, 9.95, 8.06], [1.49, 2.13, 5.88], [0.89, 10.52, 5.99], [2.57, 10.35, 2.52], [6.24, 8.93, 9.98], [3.96, 5.07, 8.48], [7.66, 8.45, 7.6], [2.07, 4.67, 1.76], [2.07, 8.34, 4.36], [7.81, 1.12, 2.25], [6.2, 6.93, 0.12], [3.93, 3.43, 3.59], [9.47, 6.77, 7.69], [1.22, 9.78, 8.65], [9.41, 0.99, 8.48], [7.29, 9.19, 5.0], [5.51, 10.06, 7.11], [2.19, 7.29, 8.82], [1.48, 2.38, 0.06], [6.9, 10.2, 2.57], [1.18, 6.72, 11.47], [8.64, 4.42, 5.75], [1.57, 4.84, 4.28], [8.06, 5.86, 2.16], [6.1, 2.72, 4.86], [8.95, 3.29, 3.19], [3.98, 6.96, 10.62], [6.01, 3.56, 7.62], [6.62, 6.13, 9.19], [3.39, 7.77, 1.65], [7.13, 1.95, 9.48], [10.07, 6.9, 0.73], [11.18, 11.23, 10.53], [3.7, 2.77, 6.68], [10.48, 5.34, 3.28], [3.65, 6.31, 3.64], [0.72, 0.03, 1.27], [9.15, 9.79, 10.41], [6.46, 0.18, 4.84], [1.97, 9.3, 11.34], [6.72, 5.8, 6.68], [2.05, 0.41, 10.03], [10.86, 3.34, 7.64], [9.45, 10.81, 1.5], [10.83, 3.05, 5.04], [3.11, 0.29, 7.55], [4.8, 7.49, 7.84], [0.89, 7.18, 2.39], [11.17, 8.09, 9.91], [3.76, 0.43, 4.97], [5.8, 0.94, 7.26], [0.49, 7.91, 6.92]]}}, "density": {"method": "The volume that VASP's r²SCAN gave after the learned potential's quench.", "known_error": "Against 31 measured amorphous metals it was 3% high on average, and its root-mean-square error in a change was 9%.", "g_per_cm3": 9.73}, "resistivity": {"method": "Calculated by the Kubo–Greenwood formula, in r²SCAN without spin, by our plane-wave PAW DFT code, at 500 eV on a shifted 3×3×3 mesh. The formula's delta function is broadened to a half-width of 0.1 eV at 1/e of its height. The conductivity is averaged over the axes. The structure is VASP's relaxed one, with no thermal motion, so the temperature enters only by the Fermi function. Spin–orbit coupling, localisation beyond the cell, and a real sample's impurities, voids and surfaces are left out.", "known_error": "It narrowly missed our bar on 93 measured amorphous metals with under 40% of Mn, Fe and Co. It was about 10% low on average, and the root-mean-square error of the logarithm was 26% (32% among films), against 53% for one constant. By a split made afterwards, the 71 that are based on transition metals give 21% against 28%, with 83% of clearly different pairs in the right order, where our bar is 85%. All ten that measure over 300 µΩ cm came out at 0.4 to 0.7 of that. Only one of the 93 held nitrogen, and none was a boride or phosphide of an early transition metal.", "at_300_k_microohm_cm": 112.0, "at_other_broadenings_microohm_cm": {"0.05 eV": 121.0, "0.2 eV": 113.0, "0.4 eV": 113.0}, "notes_on_the_results": {"cautions": ["Among the checked alloys that were calculated at 100 to 200 µΩ cm, one constant did as well as this method (22%), so a small difference from another such alloy may not be real."]}}, "density_of_states": {"method": "Our sums over the same levels, in r²SCAN without spin, by our plane-wave PAW DFT code, each broadened by exp(−x²/s²) with s = 0.15 eV, and counting both spins.", "known_error": "It wasn't checked against measurements. A measured Sommerfeld coefficient is larger than the bare one, by the electrons' coupling to vibrations and spins.", "at_the_fermi_level_per_ev_and_atom": 0.74}, "run_times": ["r²SCAN ground state and Kubo–Greenwood sums in our DFT code (103 atoms): 361 s on 16 vCPUs (AMD EPYC)."]}